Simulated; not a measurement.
{"formula": "ErAu", "space_group": "Pm-3m", "property": "surface energy and work function", "of": {"face": "(1 1 1)", "termination": "half a plane of Au, with Er at 1.02 Å beneath it as cut"}, "method": {"name": "r²SCAN on a slab", "program": "our DFT code", "known_error": "In our r²SCAN tests, work functions were 0.2 eV too low on average and up to 0.7 (37 faces of 16 crystals), and five elements' mean surface energies within 21% of measurement; compounds' are untested."}, "notes": ["The surface stress is rough: in our test on one face of a metal, it went from 0.8 to 1.9 N/m with the mesh and the thickness.", "The cut leaves half of one plane on each side, and a face that ends in a whole plane can have very different values.", "The cut breaks 27.7 Er–Au (3.06 Å), 13.8 Au–Au (3.54 Å) and 13.8 Er–Er (3.54 Å) bonds per nm², for the two new faces together.", "The slab is bare and stoichiometric. A learned potential (PET-OMat) chose its cut and starting positions, from which r²SCAN relaxed it. A reconstruction may have been missed, and no other thickness was tried.", "The values leave out spin–orbit coupling.", "The remaining notes are on the crystal's structure and ground state.", "A real form can lie above another if it is made at high pressure or temperature. DFT can also misrank two forms, as r²SCAN puts rutile above anatase, and hcp Co above bcc.", "Er is calculated as trivalent, with its 4f electrons held in the core, so their moment and levels are left out. Its PAW file is pslibrary's, regenerated with an added f projector that was set by agreement with VASP.", "The ground state's values with spin–orbit coupling are our DFT code's without it, plus the changes that VASP finds in r²SCAN, since our DFT code can't add it with our PAW files that hold 4f electrons in the core."], "structure": {"cell": {"a": 3.537}, "sites": [["Er", "1a", 0, 0, 0], ["Au", "1b", 0.5, 0.5, 0.5]], "relaxed_in": "r²SCAN", "starting_structure": "a measured one from the Crystallography Open Database", "slab": {"atoms": 32, "thickness_A": 16.3, "surface_cell": {"a": 5.0, "b": 8.66, "gamma": 90.0}}}, "values": {"surface_energy_J_per_m2": 1.23, "work_function_eV": 3.11, "tensile_surface_stress_averaged_over_directions_N_per_m": 1.5, "outer_atoms_move_out_from_slab_middle_A": {"Au": -0.39}}, "ground_state": {"method": "r²SCAN", "program": "our DFT code", "energy_above_hull_meV_per_atom": 32, "magnetic_order_without_4f_moments": "none"}, "notes_on_the_results": {"notes": ["Another cut of this face gives 1.23 J/m², as the mean of its two sides.", "The remaining notes are on the crystal's structure and ground state.", "The crystal lies 32 meV per atom above another structure of this formula, one from the Materials Project in space group Cmcm."]}, "run_times": {"this_property": ["The learned potential PET-OMat, first guess at the structure, which DFT may not use (2 atoms): 8 s on 4 vCPUs (Intel Xeon).", "The learned potential PET-OMat, screening and relaxations of candidate slabs, 3 runs (at most 112 atoms): from 17 s (1 face) to 42 s (7 faces) on 16 vCPUs, summing to 79 s.", "Our DFT code, r²SCAN relaxation in a fixed cell, 4 runs (cell with vacuum): from 18 s (16 atoms, 64 k-points, 4 steps) to 65 s (32 atoms, 40 k-points, 6 steps) on 16 vCPUs (AMD EPYC), summing to 2.2 min.", "Our DFT code, r²SCAN relaxation in a fixed cell (8 atoms, 121 k-points, cell with vacuum, 4 steps): 27 s on 4 vCPUs (AMD EPYC).", "Our DFT code, r²SCAN single point, 3 runs (cell with vacuum): from 13 s (16 atoms, 121 k-points) to 51 s (32 atoms, 77 k-points) on 16 vCPUs (AMD EPYC), summing to 84 s.", "Our DFT code, r²SCAN single point, 7 runs: from 12 s (2 atoms, 4,864 k-points) to 58 s (4 atoms, 2,464 k-points) on 4 vCPUs (AMD EPYC), summing to 3.5 min.", "Together these used 95 vCPU-minutes.", "These runs were for 5 cuts of its faces together."]}}